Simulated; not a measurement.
{"material": "amorphous SiO₂/largely crystalline HfO₂ with an oxide layer of 50% Al and 50% Ta", "family": "dipole layers between amorphous silica and largely crystalline hafnia", "design": {"dopant": "Ta", "codopant": "Al", "share": 50}, "added_cations_1e14_per_cm2": {"Al": 3.63, "Ta": 3.63}, "method": "Learned potentials made this structure. NEP89 quenched the two films, and PET-MAD relaxed them, and then, with every mass set to 25 u, melted the middle of the stack at 5000 K, held it at 3200 K for 4.5 ps, cooled it to 1400 K in 9 ps and then to 100 K, and relaxed it. r²SCAN at 500 eV (PAW, Γ point, dipole correction) then relaxed it for up to 12 steps, towards 0.12 eV/Å. Atoms tagged 0 stayed where the potentials put them, and those tagged 2 moved as one body. The undoped stacks' and crystalline oxides' values were calculated beforehand in the DFT code, with the same PAW files. A threshold shift is the vacuum step of a blank, which is the same stack with a layer of HfO₂, less this stack's.", "check_against_measurements": "This method missed its check: for six elements, differences between mean shifts were 0.32 V off, where 0.25 was allowed and predicting no change gives 0.44. That supports a large change's direction, and not its size. The other quantities are unchecked. Measured with Al alone, in other stacks: +40 mV for each 10¹⁴/cm² (Suarez-Segovia et al., IEEE Electron Device Letters), and +0.12 V for 0.56 nm of its oxide (Zheng et al., IEEE Transactions on Electron Devices, 2022).", "limits": "There is no silicon channel, gate metal or fixed charge, and the layer was put at the interface by hand. The potentials have no explicit long-range electrostatics. PET-MAD's energies favour large dipoles more than r²SCAN's do, so it probably exaggerates differences between layers. The slab's free faces can set its gap. The melt's height is fixed by an assumed volume for each oxide, which the added thickness mostly repeats.", "note": "This is one small glass. Its step scatters from glass to glass by 0.6 to 1.2 V, depending on the layer, so only the mean of many is a prediction. A state's shares are as the DFT code divides it among the atoms, and another division would give other shares.", "zero_of_the_shifts": "The blank only adds HfO₂ to HfO₂, which should shift nothing, yet its vacuum step lies 0.26 ± 0.05 V from that of the stack with no layer, for an unknown cause. So the zero of these shifts is unsure by about that much, and those from the blank were mostly more negative than the measured ones.", "threshold_shift_of_all_cells_V": {"mean": 0.101, "standard_error": 0.066, "cells": 125, "mean_from_the_stack_with_no_layer": 0.368}, "r2SCAN": {"vacuum_step_hafnia_less_silica_eV": -1.963, "slab_gap_eV": 4.06, "highest_filled_state_shares": {"Si": 0.0, "O": 0.95, "Hf": 0.04, "Ta": 0.01, "Al": 0.0}, "lowest_empty_state_shares": {"Si": 0.0, "O": 0.36, "Hf": 0.33, "Ta": 0.31, "Al": 0.0}, "threshold_shift_V": 0.419, "largest_force_left_eV_per_angstrom": 0.096, "dopants": {"Al": {"effective_coordination_number": 4.05, "oxygen_bond_angstrom": 1.788, "share_of_its_oxygens_on_Si": 0.27, "share_of_its_oxygens_on_Hf": 0.53}, "Ta": {"effective_coordination_number": 4.94, "oxygen_bond_angstrom": 1.933, "share_of_its_oxygens_on_Si": 0.37, "share_of_its_oxygens_on_Hf": 0.42}}, "Si_O_Si_bridges": 42, "oxygens_on_one_Si": 12, "O_O_bonds": 0}, "structure_from_the_learned_potentials": {"cell_angstrom": [10.5, 10.5, 29.0], "elements": "Si O Si Si Si O O O O Si O O Si O O O O O Si O O Si O O Si Si O Si O Si O O O O Si O O Si O Si O O O Si Si O Si Si Si O Si O O O Si O O O O O O O O Si O O O O O Si O O Hf O Hf O O O O O O Hf O O O Hf Hf O Hf O O Hf Hf Hf O O Hf O Hf O O Hf Hf Hf O Hf O O O Hf O O Hf Hf Hf O O O O O O Hf O O Hf O O O O O O O O O O Hf O O Hf Hf O O O O O O O O Ta O O Ta O O O Ta O O O Al Al O O O Al Ta Al O", "tags": "000010011100010000011100110110011101101110000110110000111001101111001000221212122212212122222111211121122122221122122121122111222221111112111111111111111111111111111111", "positions_angstrom": [[8.664, 9.329, 6.161], [10.185, 8.838, 6.1], [7.684, 6.596, 6.014], [7.259, 2.282, 8.44], [8.906, 8.514, 11.066], [2.057, 10.131, 6.082], [5.978, 1.662, 7.647], [2.62, 4.742, 10.782], [6.096, 9.119, 13.609], [2.824, 2.376, 9.01], [9.453, 3.037, 5.168], [3.985, 9.291, 7.558], [4.941, 5.082, 6.188], [10.358, 0.377, 9.514], [10.035, 4.465, 7.417], [1.264, 8.725, 8.146], [8.048, 9.364, 7.681], [1.68, 3.224, 8.214], [7.469, 8.053, 8.481], [3.854, 7.985, 14.646], [3.432, 7.616, 9.71], [3.139, 1.928, 12.006], [6.226, 5.941, 5.671], [8.746, 0.332, 5.551], [5.296, 4.347, 9.084], [4.019, 4.743, 11.586], [8.416, 2.32, 7.325], [9.196, 0.922, 10.567], [4.225, 3.152, 9.112], [5.539, 1.998, 6.101], [4.389, 0.881, 5.83], [1.46, 6.718, 11.901], [10.235, 8.331, 10.153], [7.936, 1.531, 9.724], [3.386, 0.126, 6.872], [2.48, 1.947, 10.525], [0.368, 5.202, 9.746], [2.026, 5.938, 6.035], [8.716, 10.108, 11.392], [3.292, 8.91, 10.767], [6.79, 3.746, 8.951], [6.88, 1.986, 5.178], [7.811, 8.13, 5.413], [4.512, 8.522, 8.859], [0.859, 4.606, 8.331], [9.743, 1.996, 11.7], [9.916, 3.225, 12.76], [1.22, 8.806, 6.525], [1.157, 5.327, 11.143], [5.185, 5.105, 10.521], [9.922, 4.499, 5.788], [8.8, 5.603, 5.392], [1.813, 5.718, 7.636], [5.887, 7.891, 8.34], [7.034, 8.293, 14.638], [0.338, 4.398, 12.165], [3.396, 8.57, 12.337], [4.932, 5.23, 7.791], [3.539, 5.602, 5.569], [1.928, 9.702, 10.507], [0.862, 8.087, 14.14], [0.9, 5.006, 5.271], [4.619, 9.617, 10.1], [0.688, 9.444, 9.502], [7.728, 8.04, 10.058], [9.001, 7.627, 12.369], [4.967, 3.49, 5.877], [1.839, 7.519, 5.782], [8.586, 8.636, 14.879], [8.409, 1.913, 5.754], [7.998, 6.759, 7.629], [3.024, 1.074, 8.115], [6.212, 5.177, 22.307], [7.323, 3.427, 22.016], [2.191, 8.487, 18.474], [10.044, 10.425, 21.819], [7.184, 1.545, 16.218], [7.654, 1.678, 23.83], [3.292, 1.206, 16.907], [4.845, 1.675, 23.782], [10.044, 3.42, 21.814], [3.547, 10.424, 23.405], [5.882, 7.273, 18.072], [2.075, 10.424, 22.013], [7.325, 10.429, 22.017], [1.953, 1.653, 15.061], [0.96, 1.674, 22.296], [5.918, 1.698, 20.209], [0.962, 8.674, 22.298], [2.403, 8.676, 23.828], [2.402, 1.677, 23.821], [8.799, 3.425, 23.403], [0.961, 5.173, 22.296], [1.673, 5.244, 18.358], [0.658, 1.513, 20.015], [9.095, 3.12, 18.3], [6.212, 8.679, 22.305], [5.499, 5.09, 20.061], [7.12, 8.819, 18.202], [8.724, 8.601, 19.418], [4.796, 10.427, 21.822], [9.917, 6.966, 19.674], [4.829, 6.986, 19.715], [8.799, 10.427, 23.405], [7.656, 5.176, 23.832], [9.006, 1.772, 16.983], [10.097, 1.676, 23.775], [4.846, 5.176, 23.781], [2.074, 6.924, 22.014], [6.209, 1.678, 22.306], [8.775, 0.209, 18.142], [3.029, 3.247, 15.353], [3.548, 6.924, 23.406], [3.545, 3.424, 23.405], [10.131, 10.307, 19.65], [10.042, 6.924, 21.815], [4.845, 8.674, 23.778], [0.352, 4.737, 16.823], [2.402, 5.174, 23.827], [4.354, 5.894, 16.229], [8.248, 4.222, 16.06], [8.801, 6.925, 23.406], [7.655, 8.681, 23.832], [5.967, 4.112, 14.465], [4.696, 3.236, 19.613], [0.718, 8.634, 20.211], [4.794, 6.925, 21.822], [10.097, 5.173, 23.771], [4.794, 3.425, 21.823], [2.074, 3.426, 22.01], [10.097, 8.67, 23.774], [5.308, 2.906, 17.727], [6.31, 8.509, 16.101], [5.794, 10.426, 17.997], [1.162, 10.208, 18.264], [4.084, 4.738, 14.741], [0.699, 5.312, 20.044], [7.324, 6.928, 22.022], [4.776, 10.457, 19.822], [1.902, 1.668, 18.333], [3.547, 8.637, 17.15], [0.73, 7.128, 18.088], [3.577, 8.812, 19.91], [9.606, 5.888, 14.506], [2.626, 10.344, 14.579], [3.957, 5.737, 12.877], [8.691, 6.026, 18.474], [4.067, 0.611, 12.313], [5.365, 1.327, 16.702], [4.137, 3.239, 12.222], [3.445, 1.388, 19.638], [2.37, 7.243, 13.551], [6.144, 8.773, 20.09], [3.134, 6.473, 18.866], [1.956, 1.974, 13.074], [7.659, 4.878, 14.423], [0.034, 3.137, 14.329], [2.74, 3.591, 18.708], [5.023, 0.772, 14.925], [0.425, 4.812, 15.02], [9.671, 7.599, 13.966], [8.407, 3.828, 13.031], [1.968, 5.612, 14.552], [6.972, 6.659, 14.32], [4.693, 7.61, 16.346], [4.288, 9.915, 13.786], [9.124, 4.673, 17.523], [0.566, 1.729, 16.617]]}, "structure_after_r2SCAN": {"cell_angstrom": [10.5, 10.5, 29.0], "elements": "Si O Si Si Si O O O O Si O O Si O O O O O Si O O Si O O Si Si O Si O Si O O O O Si O O Si O Si O O O Si Si O Si Si Si O Si O O O Si O O O O O O O O Si O O O O O Si O O Hf O Hf O O O O O O Hf O O O Hf Hf O Hf O O Hf Hf Hf O O Hf O Hf O O Hf Hf Hf O Hf O O O Hf O O Hf Hf Hf O O O O O O Hf O O Hf O O O O O O O O O O Hf O O Hf Hf O O O O O O O O Ta O O Ta O O O Ta O O O Al Al O O O Al Ta Al O", "tags": "000010011100010000011100110110011101101110000110110000111001101111001000221212122212212122222111211121122122221122122121122111222221111112111111111111111111111111111111", "positions_angstrom": [[8.664, 9.329, 6.161], [10.185, 8.838, 6.1], [7.684, 6.596, 6.014], [7.259, 2.282, 8.44], [8.895, 8.446, 11.075], [2.057, 10.131, 6.082], [5.978, 1.662, 7.647], [2.556, 4.696, 10.735], [5.956, 9.029, 13.734], [2.81, 2.367, 9.009], [9.453, 3.037, 5.168], [3.985, 9.291, 7.558], [4.941, 5.082, 6.188], [10.329, 0.311, 9.502], [10.035, 4.465, 7.417], [1.264, 8.725, 8.146], [8.048, 9.364, 7.681], [1.68, 3.224, 8.214], [7.469, 8.053, 8.481], [3.704, 7.863, 14.67], [3.423, 7.571, 9.659], [3.032, 1.816, 12.0], [6.226, 5.941, 5.671], [8.746, 0.332, 5.551], [5.278, 4.335, 9.088], [3.93, 4.662, 11.573], [8.416, 2.32, 7.325], [9.155, 0.845, 10.539], [4.212, 3.134, 9.124], [5.539, 1.998, 6.101], [4.389, 0.881, 5.83], [1.354, 6.631, 11.919], [10.23, 8.271, 10.168], [7.907, 1.482, 9.706], [3.386, 0.126, 6.872], [2.43, 1.895, 10.504], [0.308, 5.173, 9.737], [2.026, 5.938, 6.035], [8.684, 10.04, 11.38], [3.257, 8.806, 10.769], [6.78, 3.739, 8.964], [6.88, 1.986, 5.178], [7.811, 8.13, 5.413], [4.512, 8.522, 8.859], [0.859, 4.606, 8.331], [9.706, 1.904, 11.665], [9.844, 3.127, 12.714], [1.22, 8.806, 6.525], [1.088, 5.252, 11.135], [5.139, 5.04, 10.562], [9.922, 4.499, 5.788], [8.8, 5.603, 5.392], [1.813, 5.718, 7.636], [5.887, 7.891, 8.34], [6.87, 8.119, 14.705], [0.313, 4.279, 12.149], [3.319, 8.4, 12.332], [4.932, 5.23, 7.791], [3.539, 5.602, 5.569], [1.908, 9.633, 10.529], [0.727, 7.87, 14.228], [0.9, 5.006, 5.271], [4.59, 9.555, 10.148], [0.674, 9.393, 9.512], [7.722, 7.989, 10.056], [8.962, 7.574, 12.391], [4.967, 3.49, 5.877], [1.839, 7.519, 5.782], [8.423, 8.488, 14.941], [8.409, 1.913, 5.754], [7.998, 6.759, 7.629], [3.024, 1.074, 8.115], [5.724, 4.642, 22.363], [6.836, 2.892, 22.072], [1.777, 7.967, 18.467], [9.557, 9.89, 21.875], [6.815, 1.161, 16.333], [7.166, 1.143, 23.886], [2.912, 0.818, 16.924], [4.357, 1.14, 23.838], [9.556, 2.885, 21.871], [3.06, 9.889, 23.461], [5.441, 6.895, 18.08], [1.588, 9.889, 22.069], [6.837, 9.894, 22.073], [1.707, 1.423, 15.026], [0.472, 1.139, 22.352], [5.426, 1.168, 20.277], [0.474, 8.14, 22.354], [1.916, 8.14, 23.884], [1.915, 1.142, 23.878], [8.312, 2.89, 23.459], [0.474, 4.638, 22.353], [1.261, 4.731, 18.436], [0.21, 0.974, 20.046], [8.837, 2.57, 18.132], [5.725, 8.144, 22.361], [5.034, 4.579, 20.128], [6.722, 8.424, 18.287], [8.296, 8.05, 19.478], [4.308, 9.892, 21.878], [9.483, 6.415, 19.723], [4.415, 6.476, 19.725], [8.311, 9.892, 23.461], [7.168, 4.641, 23.889], [8.676, 1.125, 16.946], [9.61, 1.14, 23.831], [4.358, 4.641, 23.837], [1.586, 6.39, 22.071], [5.722, 1.143, 22.362], [8.337, -0.343, 18.207], [2.833, 2.97, 15.429], [3.06, 6.389, 23.463], [3.058, 2.89, 23.462], [9.717, 9.761, 19.716], [9.555, 6.388, 21.871], [4.358, 8.139, 23.834], [0.07, 4.316, 16.796], [1.915, 4.639, 23.883], [4.264, 5.61, 16.028], [7.936, 3.989, 15.942], [8.314, 6.39, 23.462], [7.168, 8.146, 23.888], [5.812, 3.923, 14.23], [4.21, 2.72, 19.698], [0.29, 8.106, 20.264], [4.307, 6.39, 21.878], [9.61, 4.638, 23.828], [4.307, 2.89, 21.879], [1.587, 2.891, 22.066], [9.61, 8.135, 23.83], [4.917, 2.513, 17.846], [6.121, 8.196, 16.188], [5.352, 10.002, 18.068], [0.723, 9.689, 18.286], [3.898, 4.402, 14.635], [0.307, 4.807, 20.132], [6.836, 6.393, 22.078], [4.304, 9.926, 19.879], [1.451, 1.147, 18.325], [3.149, 8.163, 17.169], [0.304, 6.609, 18.152], [3.13, 8.25, 19.935], [9.454, 5.73, 14.542], [2.396, 10.148, 14.451], [3.799, 5.616, 12.89], [8.348, 5.381, 18.545], [3.963, 0.505, 12.313], [4.974, 0.958, 16.814], [3.986, 3.161, 12.254], [2.971, 0.826, 19.638], [2.243, 7.066, 13.593], [5.702, 8.274, 20.161], [2.763, 5.939, 18.79], [1.838, 1.847, 13.053], [7.477, 4.72, 14.316], [-0.09, 2.976, 14.286], [2.284, 3.058, 18.796], [4.71, 0.616, 14.98], [0.252, 4.62, 15.02], [9.52, 7.445, 14.022], [8.339, 3.759, 12.923], [1.82, 5.4, 14.554], [6.844, 6.526, 14.266], [4.445, 7.307, 16.357], [4.111, 9.761, 13.765], [8.815, 4.162, 17.431], [0.229, 1.227, 16.505]]}, "run_times": ["melt and quench of 2 cells with the learned potential PET-MAD, 64 runs (168 atoms): 2,241 to 5,120 s each on 4 vCPUs (AMD EPYC, Intel Xeon).", "r²SCAN relaxation, 128 runs (168 atoms): 85 to 1,260 s each on 16 vCPUs (AMD EPYC, Intel Xeon).", "HSE06 single point, 3 runs (168 atoms): 426 to 1,190 s each on 16 vCPUs (AMD EPYC, Intel Xeon)."]}